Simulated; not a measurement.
{"formula": "MgZnW2N4", "space_group": "P-3m1", "property": "dielectric response", "method": {"name": "r²SCAN perturbation theory, at 0 K", "program": "dft"}, "notes": ["In our tests on crystals that have gaps under 1.5 eV and no Pb or Bi, the electronic permittivity was up to 40% off.", "The indices and the reflectance, at normal incidence, hold well below the gap and above the vibrations, and the polarisability is by Clausius and Mossotti's relation. A single permittivity is a mean over directions, and the single index and the reflectance follow from the mean electronic permittivity. The principal indices are listed lowest first, and the birefringence is their spread.", "Tensors have x along a and y in the plane of a and b, and a Born tensor is that of the atom at its site's listed position, with a row for each direction of the field. An element's sites are numbered in the structure's order.", "The listed frequencies are harmonic, at Γ and transverse, with each degenerate set given once. Stability away from Γ wasn't calculated.", "The values leave out spin–orbit coupling."], "caution": "Some of these results are doubtful; see the notes after them.", "values": {"static_permittivity": 21.6, "electronic_permittivity": 10.8, "ionic_permittivity": 10.8, "refractive_index": 3.29, "principal_refractive_indices": [2.651, 3.569, 3.569], "birefringence": 0.917, "reflectance_below_the_gap": 0.285, "electronic_polarisability_Å3_per_formula_unit": 14.3, "static_permittivity_tensor": [[25.8, 0, 0], [0, 25.8, 0], [0, 0, 13.3]], "electronic_permittivity_tensor": [[12.7, 0, 0], [0, 12.7, 0], [0, 0, 7.03]], "born_charges_e": [{"site": "Mg", "mean": 2.65, "tensor": [[2.06, 0, 0], [0, 2.06, 0], [0, 0, 3.84]]}, {"site": "Zn", "mean": 2.69, "tensor": [[2.54, 0, 0], [0, 2.54, 0], [0, 0, 2.99]]}, {"site": "W", "mean": 1.5, "tensor": [[1.83, 0, 0], [0, 1.83, 0], [0, 0, 0.85]]}, {"site": "N1", "mean": -2.09, "tensor": [[-2.16, 0, 0], [0, -2.16, 0], [0, 0, -1.94]]}, {"site": "N2", "mean": -2.08, "tensor": [[-1.96, 0, 0], [0, -1.96, 0], [0, 0, -2.32]]}], "infrared_active_frequencies_cm-1": [82, 241, 242, 409, 499, 563, 661, 773], "permittivity_that_each_adds": [6.16, 0.58, 0.88, 0.6, 0.86, 1.11, 0.55, 0.07], "other_optical_frequencies_cm-1": [76, 155, 492, 558, 739, 787], "highest_polar_longitudinal_frequency_cm-1": 803}, "structure": {"cell": {"a": 2.907, "c": 10.664}, "sites": [["Mg", "1a", 0, 0, 0], ["Zn", "1b", 0, 0, 0.5], ["W", "2d", "1/3", "2/3", 0.2475], ["N", "2d", "1/3", "2/3", 0.6306], ["N", "2d", "1/3", "2/3", 0.874]], "relaxed_in": "r²SCAN", "starting_structure": "a calculated one from the Open Quantum Materials Database"}, "ground_state": {"method": "r²SCAN", "program": "dft", "energy_above_hull_meV_per_atom": 17, "magnetic_order": "none"}, "notes_on_the_results": {"notes": ["The k-mesh may be coarse for the vibrations. It wasn't refined further, since a small error in their forces would change the static permittivity by under 4%.", "Of the 10.8 that the ions add to the mean permittivity, 6.16 comes from the vibration at 82 cm⁻¹ (kinetic energy 87% Zn and 10% W), 1.11 from that at 563 cm⁻¹ (89% N) and 0.88 from that at 242 cm⁻¹ (85% Zn and 12% W). The polar vibrations' mean frequency, weighted by what each adds and taken over inverse squares, is 107 cm⁻¹.", "The lowest optical vibration's kinetic energy is 89% W and 11% N, and the highest one's 97% N.", "The structure's symmetry forbids piezoelectricity.", "The remaining notes are on the crystal's structure and ground state.", "At its size, the gap in r²SCAN is typically 20 to 40% too narrow, by our tests, and can be under half the real one."], "on_the_method": {"known_error": "In our tests against measurements, in r²SCAN, electronic permittivities over 5, in transition metals' compounds, were typically 16% too high (12 crystals), and static ones from 20 to 40 were 16% off (20, mostly measured at room temperature)."}}, "run_times": {"this_property": ["r²SCAN DFPT Γ-point phonons, permittivity and Born charges with their ground state (8 atoms, 225 k-points, further k-points of its own for the field's response): 14 s on 16 vCPUs (AMD EPYC)."]}}